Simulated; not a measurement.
{"title": "Co dissolved in Ru₂Al₃", "series": ["Co in intermetallic compounds, on a host atom's site", "Guests in Ru₂Al₃, on the Al site", "Guests in Ru₂Al₃, on the Ru site"], "method": "Plane-wave PAW DFT in our DFT code, in a neutral periodic cell of the ideal crystal, of fixed size, at 0 K, with no zero-point energy or spin–orbit coupling. The learned potential PET-MAD-S 1.6 proposed starting structures, and gives none of the values. r²SCAN relaxed them with quicker settings: a 2×2×2 k-mesh, a smearing of 0.2 eV, coarser grids, larger cores for a host's late metals, and plane waves that fade out around 390 eV. r²SCAN's energies are single points at those structures, on a 5×5×5 mesh (interpolated from a coarser one) with that cutoff at 510 eV and a search for lower electronic and magnetic states, and are extrapolated from a smearing of 0.1 eV to none. PBEsol, RPBE and optB86b-vdW gave single points on the coarse mesh, with spin only where r²SCAN has moments and with those structures stretched to each one's own lattice, and take r²SCAN's correction for the mesh.", "definitions": "A solution energy is that of putting one guest atom in the crystal, and is positive where that costs energy. The guest comes from hexagonal close-packed Co, whose atoms' moments, in μB, are 1.8 in r²SCAN, 1.6 in PBEsol, 1.6 in RPBE and 1.6 in optB86b-vdW. A removed host atom goes to a reservoir at either of two limits. Each is where the host meets that pure element (hexagonal close-packed Ru; face-centred cubic Al) or, if that comes first, where the other element's vacancies cost nothing. Each method has its own limits, which are named as in r²SCAN. These are outer bounds, which ignore antisites, the host's other compounds and any that the guest would form. A relaxation volume is by how much the defect would swell the crystal at a fixed shape (which the bulk modulus also assumes), from the cell's pressure. The strain energy is roughly what that swelling would take off the solution energy, and hasn't been taken off. A route's highest saddle includes the making of any vacancy, and so is its activation energy in equilibrium, along its easiest direction. Routes and sites that aren't listed aren't compared, and may be lower.", "known_errors": "These solution energies haven't been checked against measurements. In compounds, activation energies were on average 51% off the measured ones, and 9 of 10 were too high. That misses our mark for the values. In tests, a final mesh 1.6 times as dense moved 9 solution energies by 0.03 eV on average (0.9% of their size, and 0.06 eV at most). Cells of twice the size moved 15 solution energies by 0.05 eV on average (1.4% of their size, and 0.19 eV at most). VASP in our DFT code's place moved 9 solution energies by 0.01 eV on average (0.3% of their size, and 0.03 eV at most).", "doubts": ["Some of these results are doubtful; see the notes after them."], "host": {"name": "Ru₂Al₃", "structure": "Os₂Al₃ type", "space_group": "I4/mmm (139)", "r²SCAN lattice constants, Å": [3.077, 3.077, 14.287], "r²SCAN bulk modulus, GPa": 194, "supercell": "125 sites, at least 13.01 Å from their images", "formation energy, eV per atom": {"r²SCAN": -0.77, "PBEsol": -0.67, "RPBE": -0.67, "optB86b-vdW": -0.67}, "r²SCAN mean Bader charges, e": {"Ru": -2.96, "Al": 1.98}, "r²SCAN chemical potentials, in eV from the pure elements'": {"Ru-rich": {"Ru": 0.0, "Al": -1.28}, "Al-rich": {"Ru": -1.92, "Al": 0.0}}}, "sites": {"on the Ru site": {"solution energy, eV": {"against pure Ru": {"r²SCAN": 0.78, "PBEsol": 0.41, "RPBE": 0.51, "optB86b-vdW": 0.45}, "Ru-rich": {"r²SCAN": 0.78, "PBEsol": 0.41, "RPBE": 0.51, "optB86b-vdW": 0.45}, "Al-rich": {"r²SCAN": -1.14, "PBEsol": -1.26, "RPBE": -1.17, "optB86b-vdW": -1.22}}, "agreement": "r²SCAN, PBEsol, RPBE and optB86b-vdW put its value against pure Ru from 0.41 to 0.78 eV, a spread of 47% of r²SCAN's value.", "in r²SCAN": {"guest's nearest atoms' distances, Å": {"Al": [2.48, 2.48, 2.48, 2.48, 2.64, 2.64, 2.64, 2.64, 2.93], "Ru": [2.97, 3.05, 3.05, 3.05, 3.05]}, "guest's Bader charge, e": -1.78, "guest's Bader volume, Å³": 18.8, "guest's moment, μB": 0.0, "relaxation volume, Å³": -3.3, "those distances in the perfect crystal, Å": {"Al": [2.51, 2.51, 2.51, 2.51, 2.65, 2.65, 2.65, 2.65, 2.86], "Ru": [3.02, 3.08, 3.08, 3.08, 3.08]}, "guest's distance from the site, Å": 0.01, "largest move of a host atom, Å": 0.05, "strain energy of the fixed cell, eV": 0.0, "atoms around the guest (x y z from it, Å)": "Al 1.51 1.51 1.26; Al -1.51 1.51 1.26; Al 1.51 -1.51 1.26; Al -1.51 -1.51 1.26; Al 1.53 1.53 -1.50; Al -1.53 -1.53 -1.50; Al -1.54 1.53 -1.50; Al 1.53 -1.54 -1.50; Al 0.00 0.00 2.93; Ru 0.00 0.00 -2.97; Ru 0.00 3.05 0.01; Ru 3.05 0.00 0.01; Ru -3.05 0.00 0.01; Ru 0.00 -3.05 0.01"}}, "on the Al site": {"solution energy, eV": {"against pure Al": {"r²SCAN": 1.76, "PBEsol": 1.94, "RPBE": 1.8, "optB86b-vdW": 1.9}, "Ru-rich": {"r²SCAN": 0.48, "PBEsol": 0.82, "RPBE": 0.68, "optB86b-vdW": 0.78}, "Al-rich": {"r²SCAN": 1.76, "PBEsol": 1.94, "RPBE": 1.8, "optB86b-vdW": 1.9}}, "agreement": "r²SCAN, PBEsol, RPBE and optB86b-vdW put its value against pure Al from 1.76 to 1.94 eV, a spread of 10% of r²SCAN's value.", "in r²SCAN": {"guest's nearest atoms' distances, Å": {"Ru": [2.54, 2.54, 2.54, 2.54, 2.96], "Al": [2.59, 2.59, 2.59, 2.59, 2.86, 3.06, 3.06, 3.07, 3.07]}, "guest's Bader charge, e": -0.32, "guest's Bader volume, Å³": 13.3, "guest's moment, μB": 1.94, "relaxation volume, Å³": -2.1, "those distances in the perfect crystal, Å": {"Ru": [2.51, 2.51, 2.51, 2.51, 2.86], "Al": [2.7, 2.7, 2.7, 2.7, 2.77, 3.08, 3.08, 3.08, 3.08]}, "guest's distance from the site, Å": 0.07, "largest move of a host atom, Å": 0.17, "strain energy of the fixed cell, eV": 0.0, "atoms around the guest (x y z from it, Å)": "Ru 1.52 1.52 1.35; Ru 1.52 -1.53 1.35; Ru -1.52 1.52 1.35; Ru -1.53 -1.52 1.35; Al 1.47 1.47 -1.54; Al 1.47 -1.47 -1.54; Al -1.47 1.47 -1.54; Al -1.47 -1.47 -1.54; Al 0.00 0.00 2.86; Ru 0.00 0.00 -2.96; Al 3.06 0.00 0.08; Al 0.00 3.06 0.08; Al 0.00 -3.06 0.08; Al -3.07 0.00 0.08", "each Wyckoff site's energy over the lowest, with the quicker settings, eV": [["2a", 0.11], ["4e", 0.0]]}}}, "compared": {"Ru-rich": {"lowest of these sites": {"r²SCAN": "Al site", "PBEsol": "Ru site", "RPBE": "Ru site", "optB86b-vdW": "Ru site"}, "each route's highest saddle over the guest on its lowest site, eV": {"by Ru vacancies": {"r²SCAN": 6.03, "PBEsol": 5.51, "RPBE": 5.19, "optB86b-vdW": 5.35}, "by Al vacancies": {"r²SCAN": 2.91, "PBEsol": 3.18, "RPBE": 2.65, "optB86b-vdW": 2.92}}, "lowest of these routes": {"r²SCAN": "by Al vacancies", "PBEsol": "by Al vacancies", "RPBE": "by Al vacancies", "optB86b-vdW": "by Al vacancies"}}, "Al-rich": {"lowest of these sites": {"r²SCAN": "Ru site", "PBEsol": "Ru site", "RPBE": "Ru site", "optB86b-vdW": "Ru site"}, "each route's highest saddle over the guest on its lowest site, eV": {"by Ru vacancies": {"PBEsol": 3.83, "RPBE": 3.51, "optB86b-vdW": 3.68}, "by Al vacancies": {"r²SCAN": 7.09, "PBEsol": 7.09, "RPBE": 6.58, "optB86b-vdW": 6.82}}, "lowest of these routes": {"r²SCAN": "by Ru vacancies", "PBEsol": "by Ru vacancies", "RPBE": "by Ru vacancies", "optB86b-vdW": "by Ru vacancies"}}}, "notes_on_the_results": {"doubts": ["The route by Ru vacancies has doubts, which its own record lists.", "The route by Al vacancies has doubts, which its own record lists."]}, "run_times": ["r²SCAN relaxation of the perfect supercell, in our DFT code (125 atoms): 48 s on 16 vCPUs (AMD EPYC).", "r²SCAN single points at the full cutoff, on the fine mesh with a search for lower electronic states, and on the coarse mesh, in our DFT code, 3 runs (125 atoms): 30 to 52 s each on one H100.", "single points in PBEsol, RPBE, optB86b-vdW, in our DFT code, 3 runs (125 atoms): 14 to 31 s each on one H100.", "relaxations of a reference crystal or molecule in each functional, in our DFT code, 8 runs (1 to 5 atoms): 6 to 80 s each on 8 vCPUs (AMD EPYC, AMD EPYC 9755, Intel Xeon).", "a search for single sites' forms with the learned potential PET-MAD-S 1.6, which only proposes structures, 2 runs (125 atoms): 59 to 107 s each on 4 vCPUs (AMD EPYC).", "r²SCAN relaxations of one site, in our DFT code, 2 runs (125 atoms): 296 to 310 s each on 8 vCPUs (AMD EPYC 9755)."]}